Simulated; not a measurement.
{"formula": "TmBi2O4Br", "space_group": "P4/mmm", "property": "quasiparticle band gap", "method": {"name": "G₀W₀ from r²SCAN, without phonons or spin–orbit coupling, but for the values that name the coupling", "program": "our DFT code", "known_error": "In our tests on nine simple compounds of Tl, Pb or Bi, G₀W₀ from r²SCAN was 0.3 eV too wide on average with spin–orbit coupling."}, "notes": ["The 4f electrons of Tm are held in the core, so this is the gap between the other bands, and any 4f level inside it is missed. There is no harder PAW file with that core, so every run has the usual one for Tm.", "Spin–orbit coupling on Bi can narrow the gap by tenths of an eV or more where its p or d states form a band edge, above all a degenerate one.", "Excitons absorb light below this gap: by some tens of meV in a covalent semiconductor, by up to several tenths of an eV in an oxide, and by 1 to 4 eV where molecular ions or separate groups, such as NO₂⁻ or VO₄³⁻, hold them.", "Our DFT code gives the quasiparticle levels, and our own scripts extrapolate them in plane waves and k-points and interpolate them onto a denser mesh of k-points.", "The remaining notes are on the crystal's structure and ground state.", "Tm is calculated as trivalent, with its 4f electrons held in the core, so their moment and levels are left out. Its PAW file is pslibrary's, regenerated with an added f projector that was set by agreement with VASP.", "Tm's empty 4f level may really lie below the conduction band, and narrow the gap.", "The ground state's values with spin–orbit coupling are our DFT code's without it, plus the changes that VASP finds in r²SCAN, since our DFT code can't add it with our PAW files that hold 4f electrons in the core."], "caution": "Some of these results are doubtful; see the notes after them.", "values": {"band_gap_eV": 2.82, "gap_type": "indirect", "valence_top_at": "R", "conduction_bottom_at": "Γ", "least_direct_gap_eV": 3.18, "least_direct_gap_at": "Γ", "numerical_error_eV": 0.08, "quasiparticle_weight_at_valence_top": 0.78, "quasiparticle_weight_at_conduction_bottom": 0.83, "gap_between_the_same_states_in_r²SCAN_eV": 1.88, "gap_between_the_same_states_with_bare_exchange_eV": 8.4, "band_gap_with_spin_orbit_eV": 2.63, "least_direct_gap_with_spin_orbit_eV": 3.01}, "structure": {"cell": {"a": 3.848, "c": 9.235}, "sites": [["Tm", "1a", 0, 0, 0], ["Bi", "2h", 0.5, 0.5, 0.2661], ["O", "4i", 0, 0.5, 0.1452], ["Br", "1b", 0, 0, 0.5]], "relaxed_in": "r²SCAN", "starting_structure": "a measured one from the Crystallography Open Database"}, "ground_state": {"method": "r²SCAN", "program": "our DFT code", "energy_above_hull_meV_per_atom": 0, "band_gap_eV": 1.88, "band_gap_with_spin_orbit_eV": 1.7, "magnetic_order_without_4f_moments": "none"}, "notes_on_the_results": {"notes": ["On 64 k-points, with the screening and the empty bands cut off at 100 eV, G₀W₀'s gap is an unconverged 2.39 eV. Extrapolating the mesh, from 16 and 64 points, changes that by +0.01 eV. Extrapolating the basis, by runs with harder PAW files and cutoffs of up to 260 eV on a coarser mesh, and by a remainder that is fitted to higher cutoffs in small cells, changes it by +0.42 eV. The numerical error is about ±0.08 eV, mostly from the basis.", "The gap with spin–orbit coupling is G₀W₀'s, less the 0.19 eV that the coupling takes from the gap in VASP's r²SCAN on this structure. That is only an estimate, and may be too wide, since VASP's band edges weren't searched for. The least direct gap with it is estimated in the same way. The coupling can't be added in our DFT code, since our PAW files with 4f electrons in the core are only scalar-relativistic.", "The remaining notes are on the crystal's structure and ground state.", "The ground state's band edges weren't searched for again with spin–orbit coupling, so its gap with that may be too wide."]}, "run_times": {"this_property": ["Our DFT code, G₀W₀@r²SCAN quasiparticle energies with their ground state, 6 runs (8 atoms): from 7 s (4 k-points, 347 bands, 100 eV screening cutoff) to 34 s (4 k-points, 1,351 bands, 260 eV screening cutoff) on 4 vCPUs (AMD EPYC), summing to 2.1 min.", "Our DFT code, r²SCAN single point with band energies (8 atoms, 72 k-points, bands at 6 k-points): 6 s on 4 vCPUs (AMD EPYC).", "Together these used 8.9 vCPU-minutes."]}}